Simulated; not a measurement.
{"formula": "Y2Pt2Ag", "space_group": "P4/mbm", "property": "optical response and colour of a metal", "method": {"name": "r²SCAN", "program": "dft", "known_error": "In our tests on 21 metals, its reflectance near 633 nm missed the measured one by 4 percentage points in the median, but by 19 to 28 in copper, TiN and AuAl₂, and in an earlier test by 38 in VN."}, "notes": ["The spectrum is that of independent particles, without local fields or spin–orbit coupling. The free electrons' damping isn't calculated, but taken as 0.1 eV. The transitions between bands are smeared by 0.1 eV, and their lifetimes, which would smooth peaks and dips, are left out.", "A reflectance is a flat surface's at normal incidence, and the colour is that of its mirror reflection in daylight. They and ε are means over polarisations. The film is free-standing and has that mean ε, and the sunlight is AM1.5G. The sphere is far smaller than the wavelength, and a value for a range is a mean over photon energy. The dip is the lowest clear local minimum from 390 to 750 nm, and its place is only rough.", "r²SCAN puts the filled d bands of Ag too high, so any transitions from them begin too low, in a true metal by some tenths of an eV.", "The lowest plasmon is taken as the first energy at which ε₁ rises through zero with an ε₂ under 2, or under 5 if that zero is sharp. The strongest peak of energy loss can lie far higher. Over 8 eV ε₁ often grazes zero, so the plasmon can be many eV wide, and another zero could have counted. Its energy hasn't been tested against measurement."], "values": {"unscreened_plasma_energy_of_free_electrons_eV": 3.93, "least_unscreened_plasma_energy_over_polarisations_eV": 3.68, "polarisation_of_plasmon_and_onset": "along c", "lowest_plasmon_eV": 10.33, "interband_onset_eV": null, "reflectance_percent": {"450 nm": 46, "550 nm": 44, "633 nm": 51, "650 nm": 54}, "permittivity_at_633_nm": {"ε1": -3.3, "ε2": 9.8}, "dip_in_reflectance": {"wavelength_nm": 530, "reflectance_percent": 43}, "interband_ε2": {"0.5 eV": 61, "0.75 eV": 63, "1 eV": 44, "1.25 eV": 25, "1.5 eV": 17, "2 eV": 9.5, "3 eV": 12, "5 eV": 6.6}, "plasmonic_quality_−ε1/ε2_at_633_nm": 0.34, "colour_CIELAB": {"L*": 73, "a*": 5, "b*": -1, "C*": 5}, "sunlight_absorbed_by_an_opaque_piece_percent": 40, "daylight_through_a_10_nm_film_percent": 37, "width_of_hyperbolic_range_eV": 0.0, "absorption_of_a_small_sphere_in_water_um2_per_um3": {"400 to 700 nm": 21, "700 to 1350 nm": 5.7}, "mean_interband_ε2_from_800_to_2500_nm": 41}, "structure": {"cell": {"a": 7.654, "c": 3.669}, "sites": [["Y", "4g", 0.1672, 0.6672, 0], ["Pt", "4h", 0.3671, 0.8671, 0.5], ["Ag", "2b", 0, 0, 0.5]], "relaxed_in": "r²SCAN", "starting_structure": "a calculated one from the Alexandria database"}, "ground_state": {"method": "r²SCAN", "program": "dft", "energy_above_hull_meV_per_atom": 37, "magnetic_order": "none"}, "notes_on_the_results": {"notes": ["The free electrons' plasma energy is 3.93 eV (3.7 across c and 4.4 along c). The plasmon is given for light polarised along c, where the crystal conducts best. That polarisation's ε₁ first rises through zero at 1.91 eV, but with an ε₂ of 9.6 that is too damped to count as a plasmon. The lowest zero that is sharp, or has little loss, is the plasmon at 10.33 eV.", "Up to 8 eV, the mean ε₂ of the transitions between bands has a local peak of 14 at 2.5 eV. For light polarised along c, the ε₂ of the transitions between bands is already over 1 at 0.3 eV, the lowest energy that is looked at, so no onset is given. A clear window, in which it stays under 1 just above the plasmon, is looked for only where the plasmon lies under 5 eV.", "At 633 nm, by axis, ε is −5.7 + 9.9i across c and 1.5 + 9.7i along c. Depending on the polarisation, it reflects 57% across c and 39% along c, a contrast of 18 points.", "The absorption of a small sphere of it in water has no strong, clear peak between 0.5 and 5 eV, but rises to 72 μm² per μm³ by 5 eV. The sphere's plasmon needs ε₁ near −3.5 and a small ε₂.", "From 4.03 eV to 4.42 eV, ε₁ is negative for one polarisation and positive for another, and that is the widest of several such stretches. But to count as hyperbolic it has to be larger in size than ε₂ in both, and no such range is 0.05 eV wide. Within that stretch it comes nearest at 4.20 eV, where ε is 0.90 + 7.1i across c and −1.4 + 9.8i along c."]}, "run_times": {"this_property": ["r²SCAN single point with independent-particle optics (10 atoms, 256 k-points, 182 bands, k·p interpolation between the k-points): 2.1 min on 4 vCPUs (AMD EPYC)."]}}